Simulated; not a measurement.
{"formula": "Na3Tb3ZrS8", "space_group": "R-3m", "property": "band gap", "method": {"name": "HSE06, without phonons or spin–orbit coupling", "program": "our DFT code", "known_error": "In our tests on six semiconductors with 4f electrons in the core, HSE06's gap was narrower than the measured one, mostly an edge of absorption, by 0.35 eV on average and by up to 0.6."}, "notes": ["Real 4f levels can lie within the gap, and absorb light below it.", "The remaining notes are on the crystal's structure and ground state.", "Tb is calculated as trivalent, with its 4f electrons held in the core, so their moment and levels are left out. Its PAW file is pslibrary's, regenerated with an added f projector that was set by agreement with VASP."], "values": {"band_gap_eV": 2.73, "gap_type": "direct", "valence_top_at": "Γ", "conduction_bottom_at": "Γ", "least_direct_gap_eV": 2.73}, "structure": {"cell": {"a": 7.874, "c": 19.981}, "sites": [["Na", "9d", 0.5, 0, 0.5], ["Tb", "9e", 0.5, 0, 0], ["Zr", "3a", 0, 0, 0], ["S", "6c", 0, 0, 0.2568], ["S", "18h", 0.1578, 0.8422, 0.073]], "relaxed_in": "r²SCAN", "starting_structure": "a calculated one from the Alexandria database"}, "ground_state": {"method": "r²SCAN", "program": "our DFT code", "energy_above_hull_meV_per_atom": 0, "band_gap_eV": 2.18, "magnetic_order_without_4f_moments": "none"}, "run_times": {"this_property": ["Our DFT code, HSE06 single point with band energies (15 atoms, 3×3×3 k-mesh, bands at 3 k-points): 59 s on 16 vCPUs (Intel Xeon)."]}}